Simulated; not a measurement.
{"subject": "Diffusion of one Al adatom at an A step (with a square microfacet) of Mg(0001)", "series": ["Adatoms at an A step (with a square microfacet) of Mg(0001), in which the adatom changes", "Al adatoms at an A step (with a square microfacet) of metals' close-packed faces, in which the substrate's metal changes"], "substrate": "The cell has Mg₁₀₈ and one adatom, in 9.53 × 22.60 Å at 90°, and is 26.3 Å high. It was cut from the hcp crystal (a = 3.177 Å in r²SCAN+rVV10, and r²SCAN+rVV10's c/a of 1.618), with close-packed rows along x, and its lowest 54 atoms are held. The slab is the vicinal (1 0 -1 8) face, whose straight steps have no kinks and lie only four or five rows apart. The clean slab was relaxed in each semilocal method, also from one random shake, which found nothing lower by over 0.02 eV. No other reconstruction was tried, whatever the real face does.", "method": {"r²SCAN+rVV10": "Plane-wave PAW in the DFT code, with a cutoff of 450 eV (the middle of a smooth one), 4 × 2 k-points shifted off Γ, Gaussian smearing of 0.15 eV extrapolated to zero, and a dipole correction. Sites and saddles were run without spin, unless a test of each found a lower magnetic state. Each site and saddle is converged to 0.03 eV/Å on DFT's own forces, and each saddle's DFT curvature along its path is negative or nearly zero, unless a doubt says otherwise. Forces had an SCF tolerance of 1e-6 eV an atom, which is looser than the default. Each energy had the default, and the program's search for lower electronic states.", "PBEsol": "Converged in the same way at its own lattice constant (-0.0%), with a cutoff of 420 eV. Its points began at r²SCAN+rVV10's, and it had no search of its own for other sites or paths.", "RPBE": "Converged in the same way at its own lattice constant (+1.7%), with a cutoff of 420 eV. Its points began at r²SCAN+rVV10's, and it had no search of its own for other sites or paths.", "search": "The learned potential PET-MAD-S v1.6.0, corrected to this case's 35 r²SCAN+rVV10 points, proposed the structures. From 22 unlike places it found 4 sites and traced 5 paths between sites, and 2 exchanges with one surface atom, of which DFT followed the lowest if it came within about 0.6 eV of the hops. Every energy here is DFT's, but which sites a saddle joins, and the stability of each point in other directions, rest on that corrected potential.", "left_out": "The energies have no zero-point or thermal part, and no spin–orbit coupling. The cell is neutral, and the surface has no defects but those named."}, "known_errors": ["Against 5 measured barriers along steps, r²SCAN+rVV10's median error is 35% (0.27 eV), and against 10 measured Ehrlich–Schwoebel barriers it is 0.15 eV (120% of their mean size), with 0.68 eV the worst. PBEsol's are 39% and 136%, and RPBE's 30% and 98%. Always guessing the median measured value would err by 18% and 0.05 eV (44%), so both miss our marks. It was noticed afterwards that one measured descent probably counts from a trap at the step's brink. Counted so, r²SCAN+rVV10's median error falls to 0.10 eV (85%), which still misses. Real steps have kinks, at which descent can be easier. On flat faces, mostly of metals, r²SCAN+rVV10's barriers have a median error of 26% against 87 measurements, which misses our mark of 20%.", "Against 26 measured adsorption energies of metal atoms, nearly all on metals, r²SCAN+rVV10's median error is 26% (0.53 eV; always guessing the measured median gives 15%), and it binds too strongly in 21. That misses our mark of 10%.", "A harder search from other starts, begun on another potential, was made for 7 random cases of this sort (1 slower one had not ended, and may do worse). It changed none of 27 barriers by over 0.03 eV, and 1 more had a value in only one of the searches. Rearranged structures are only met by chance, and it met one over 0.1 eV below the usual search's lowest in none of those cases.", "In 4 random cases at steps, one more layer with a finer k-mesh and more vacuum changed barriers by a mean of 0.02 eV (4% of their mean size) and at most 0.05 eV, and adsorption energies by a mean of 0.01 eV (1% or less of their mean size) and at most 0.01 eV. It changed one case's Ehrlich–Schwoebel barriers by more, from +0.09 to -0.06 eV by a hop, and from -0.07 to -0.16 by exchange. Wider terraces weren't tried. "], "meanings": "An adsorption energy is from the clean slab and the free atom, and is negative where the atom binds. The terrace's hop runs along the step, between the first and second rows behind the edge's own, though here its highest saddle lies between the second and the third in r²SCAN+rVV10, PBEsol and RPBE. A barrier for descending counts from the lowest site at the brink, or from the terrace's if the brink has none. An Ehrlich–Schwoebel barrier is the descent's saddle less that of the terrace's hop. In an exchange the adatom takes the place of an atom of the edge, and pushes it out to the step's foot. Exchange on the terrace and along the foot isn't covered, though on some (100) faces it is the terrace's easier move.", "doubts": ["Some of these results are doubtful; see the notes after them."], "energies_eV": {"barrier for hopping on the terrace": {"r²SCAN+rVV10": 0.066, "PBEsol": 0.058, "RPBE": 0.07}, "barrier for hopping along the step's foot": {"r²SCAN+rVV10": 0.533, "PBEsol": 0.468, "RPBE": 0.462}, "barrier for descending by a hop": {"r²SCAN+rVV10": 0.419, "PBEsol": 0.412, "RPBE": 0.324}, "Ehrlich–Schwoebel barrier, by a hop": {"r²SCAN+rVV10": 0.353, "PBEsol": 0.354, "RPBE": 0.254}, "barrier for descending by exchange": {"r²SCAN+rVV10": 0.108, "PBEsol": 0.103, "RPBE": 0.091}, "Ehrlich–Schwoebel barrier, by exchange": {"r²SCAN+rVV10": 0.042, "PBEsol": 0.046, "RPBE": 0.022}, "energy at the step's foot, from the terrace": {"r²SCAN+rVV10": -1.095, "PBEsol": -1.016, "RPBE": -0.93}, "adsorption energy at the step's foot": {"r²SCAN+rVV10": -3.32, "PBEsol": -3.373, "RPBE": -2.837}, "adsorption energy in the rearranged structure": {"r²SCAN+rVV10": -3.449}}, "agreement_between_methods": ["The barrier for hopping along the step's foot spans 0.071 eV among these 3 methods, or 15% of their mean size.", "The adsorption energy at the step's foot spans 0.536 eV among these 3 methods, or 17% of their mean size.", "Of descent by a hop and descent by exchange, descent by exchange is lower in r²SCAN+rVV10, PBEsol and RPBE.", "They agree on the sign of each energy that more than one of them gives."], "rates_per_second": {"about": "At 25, 100, 250 and 400 °C, for crossing one copy of that saddle from the site that its barrier counts from, by transition-state theory with no tunnelling or recrossing. Every method takes r²SCAN+rVV10's prefactors, which treat the adatom alone, on a held slab, as a quantum harmonic oscillator. The prefactors haven't been checked against measurements, and an error of 0.1 eV in a barrier changes a rate 49-fold at 25 °C and 5.6-fold at 400 °C.", "hopping on the terrace": {"prefactor": "2.6e12, 2.6e12, 2.5e12, 2.5e12 (from vibrations of 2.1, 3.7 and 4.9 THz at the site, and 3.2 and 4.7 THz across the saddle)", "note": "The barrier is under 3 kT from 25 °C in r²SCAN+rVV10, PBEsol and RPBE. The motion is then no longer by separate hops, and the rate is only a scale.", "r²SCAN+rVV10": "2.0e11, 3.3e11, 5.9e11, 8.1e11", "PBEsol": "2.7e11, 4.2e11, 7.0e11, 9.3e11", "RPBE": "1.7e11, 2.9e11, 5.4e11, 7.6e11", "fastest_over_slowest": "1.6, 1.5, 1.3, 1.2"}, "hopping along the step's foot": {"prefactor": "5.7e12, 5.7e12, 5.6e12, 5.6e12 (from vibrations of 4.8, 5.4 and 6.1 THz at the site, and 5.1 and 5.6 THz across the saddle)", "r²SCAN+rVV10": "5.6e3, 3.6e5, 4.1e7, 5.7e8", "PBEsol": "7.0e4, 2.7e6, 1.7e8, 1.7e9", "RPBE": "8.9e4, 3.3e6, 2.0e8, 1.9e9", "fastest_over_slowest": "16, 9.1, 4.8, 3.4"}, "descending by a hop": {"prefactor": "1.8e12, 1.8e12, 1.8e12, 1.8e12 (from vibrations of 2.1, 3.7 and 4.9 THz at the site, and 4.5 and 4.6 THz across the saddle)", "r²SCAN+rVV10": "1.5e5, 4.0e6, 1.7e8, 1.3e9", "PBEsol": "2.0e5, 5.0e6, 2.0e8, 1.5e9", "RPBE": "6.1e6, 7.7e7, 1.4e9, 6.9e9", "fastest_over_slowest": "40, 19, 8.2, 5.1"}, "descending by exchange": {"prefactor": "2.6e12, 2.6e12, 2.5e12, 2.5e12 (assumed to be that for hopping on the terrace, so these rates may be tenfold off or more)", "note": "The barrier is under 3 kT from 100 °C in RPBE, and from 250 °C in r²SCAN+rVV10 and PBEsol. The motion is then no longer by separate hops, and the rate is only a scale.", "r²SCAN+rVV10": "3.8e10, 8.9e10, 2.3e11, 3.9e11", "PBEsol": "4.6e10, 1.0e11, 2.6e11, 4.3e11", "RPBE": "7.4e10, 1.5e11, 3.4e11, 5.3e11", "fastest_over_slowest": "1.9, 1.7, 1.5, 1.3"}}, "sites_and_saddles_in_r²SCAN+rVV10": {"terrace site": {"nearest_neighbours_A": "2 Mg at 2.81, 1 Mg at 3.11, 1 Mg at 3.23", "distance_beyond_the_edge's_row_A": -5.48, "height_over_the_edge's_row_A": 2.18, "most_displaced_atom_of_the_slab": "Mg, by 0.29 Å", "adatom's_Hirshfeld_moment_muB": 0.0, "change_in_the_work_function_eV": 0.09, "atoms_around_the_adatom_A": "Al 0.00 0.00 0.00; Mg -1.68 0.60 -2.18; Mg 1.68 0.60 -2.17; Mg 0.00 -2.03 -2.37; Mg 0.00 3.00 -1.20; Mg -3.18 -2.07 -2.55; Mg 3.18 -2.07 -2.55"}, "saddle on the terrace": {"energy_over_the_terrace_site_eV": 0.066, "nearest_neighbours_A": "1 Mg at 2.81, 1 Mg at 2.86, 1 Mg at 3.03", "distance_beyond_the_edge's_row_A": -6.96, "height_over_the_edge's_row_A": 2.22, "most_displaced_atom_of_the_slab": "Mg, by 0.20 Å", "adatom's_Hirshfeld_moment_muB": 0.0, "change_in_the_work_function_eV": 0.08, "adatom's_rough_share_of_the_motion_along_the_path": 0.79, "atoms_around_the_adatom_A": "Al 0.00 0.00 0.00; Mg -1.21 -0.61 -2.47; Mg 0.50 2.16 -1.80; Mg 2.00 -0.58 -2.21; Mg -2.63 1.98 -1.56; Mg 0.44 -3.23 -2.91"}, "saddle of the descent by a hop": {"energy_over_the_terrace_site_eV": 0.419, "nearest_neighbours_A": "2 Mg at 2.74", "distance_beyond_the_edge's_row_A": 0.86, "height_over_the_edge's_row_A": 1.87, "most_displaced_atom_of_the_slab": "Mg, by 0.17 Å", "adatom's_Hirshfeld_moment_muB": 0.26, "cell's_moment_muB": 0.38, "change_in_the_work_function_eV": 0.09, "adatom's_rough_share_of_the_motion_along_the_path": 0.94, "atoms_around_the_adatom_A": "Al 0.00 0.00 0.00; Mg -1.74 -0.38 -2.09; Mg 1.74 -0.38 -2.09; Mg 0.00 -2.94 -2.44; Mg 0.00 -0.51 -4.65; Mg -1.59 2.17 -3.90; Mg 1.59 2.17 -3.90"}, "saddle of the descent by exchange": {"energy_over_the_terrace_site_eV": 0.108, "nearest_neighbours_A": "1 Mg at 2.85, 1 Mg at 2.88, 1 Mg at 2.96", "distance_beyond_the_edge's_row_A": -3.6, "height_over_the_edge's_row_A": 2.25, "most_displaced_atom_of_the_slab": "Mg, by 0.14 Å", "adatom's_Hirshfeld_moment_muB": 0.0, "change_in_the_work_function_eV": 0.11, "adatom's_rough_share_of_the_motion_along_the_path": 0.75, "atoms_around_the_adatom_A": "Al 0.00 0.00 0.00; Mg 1.40 1.49 -1.98; Mg -0.27 -1.23 -2.59; Mg -1.84 1.41 -1.86; Mg 2.86 -1.19 -2.40; Mg -0.24 3.95 -1.31"}, "site at the step's foot": {"energy_over_the_terrace_site_eV": -1.095, "nearest_neighbours_A": "2 Mg at 2.79, 2 Mg at 2.82, 1 Mg at 3.00", "distance_beyond_the_edge's_row_A": 2.44, "height_over_the_edge's_row_A": -0.36, "most_displaced_atom_of_the_slab": "Mg, by 0.20 Å", "adatom's_Hirshfeld_moment_muB": 0.0, "change_in_the_work_function_eV": 0.07, "atoms_around_the_adatom_A": "Al 0.00 0.00 0.00; Mg 1.68 0.10 -2.23; Mg -1.69 0.10 -2.22; Mg 1.62 -2.30 -0.11; Mg -1.63 -2.30 -0.11; Mg 0.00 2.66 -1.38; Mg 0.00 -2.50 -2.78"}, "saddle along the step's foot": {"energy_over_the_terrace_site_eV": -0.561, "nearest_neighbours_A": "1 Mg at 2.73, 1 Mg at 2.87, 2 Mg at 3.02", "distance_beyond_the_edge's_row_A": 3.13, "height_over_the_edge's_row_A": -0.37, "most_displaced_atom_of_the_slab": "Mg, by 0.43 Å", "adatom's_Hirshfeld_moment_muB": 0.0, "change_in_the_work_function_eV": 0.08, "adatom's_rough_share_of_the_motion_along_the_path": 0.89, "atoms_around_the_adatom_A": "Al 0.00 0.00 0.00; Mg 0.00 -0.63 -2.66; Mg 0.00 -2.85 -0.31; Mg -1.55 2.05 -1.58; Mg 1.56 2.05 -1.58; Mg -3.13 -0.57 -2.16; Mg 3.13 -0.57 -2.16"}, "rearranged structure": {"energy_over_the_terrace_site_eV": -1.223, "nearest_neighbours_A": "1 Mg at 2.88, 1 Mg at 2.93, 2 Mg at 2.99, 1 Mg at 3.00, 1 Mg at 3.06, 1 Mg at 3.09, 1 Mg at 3.16", "distance_beyond_the_edge's_row_A": -0.01, "height_over_the_edge's_row_A": -0.18, "most_displaced_atom_of_the_slab": "Mg, by 2.88 Å, with its neighbours 1 Al at 2.88, 1 Mg at 2.93, 1 Mg at 3.03, 1 Mg at 3.07, 1 Mg at 3.23 Å", "adatom's_Hirshfeld_moment_muB": 0.0, "change_in_the_work_function_eV": -0.03, "atoms_around_the_adatom_A": "Al 0.00 0.00 0.00; Mg 1.33 2.45 0.69; Mg 1.57 -0.12 -2.47; Mg -1.60 -0.16 -2.52; Mg 1.57 -2.53 -0.35; Mg -1.56 -2.54 -0.33; Mg -3.06 0.08 0.16; Mg -0.13 2.47 -1.85; Mg 3.15 0.07 0.25; Mg -0.01 -2.84 -3.09"}}, "clean_surface": {"work_function_eV": {"r²SCAN+rVV10": 3.79, "PBEsol": 3.72, "RPBE": 3.6}}, "free_atom": {"moment_muB": {"r²SCAN+rVV10": 1.0, "PBEsol": 1.0, "RPBE": 1.0}}, "notes_on_the_results": {"doubts": ["The search met a structure in which the atom has gone beneath the surface, or displaced or reacted with its atoms, and which is 0.13 eV lower in r²SCAN+rVV10. So any barriers are those of a metastable adatom. In r²SCAN+rVV10 that structure is the exchange's end."]}, "run_times": ["r²SCAN+rVV10 relaxation of a bulk metal in the DFT code (2 atoms): 15 s on 8 vCPUs (AMD EPYC).", "r²SCAN+rVV10 relaxation of a clean slab (108 atoms): 662 s on 16 vCPUs (Intel Xeon 6975P-C).", "search for sites and paths on the learned potential PET-MAD-S v1.6.0 (109 atoms): 329 s on 8 vCPUs (AMD EPYC).", "r²SCAN+rVV10 single points that steer the search in the DFT code, 7 runs (109 atoms): 13 to 22 s each on one H100.", "search for sites and paths on the learned potential PET-MAD-S v1.6.0, corrected to the DFT points so far, 3 runs (109 atoms): 231 to 595 s each on 8 vCPUs (AMD EPYC, Intel Xeon).", "r²SCAN+rVV10 points that settle a minimum, and its search for lower states, in the DFT code, 3 runs (109 atoms): 27 to 41 s each on one H100.", "r²SCAN+rVV10 points that settle a saddle, and its search for lower states, in the DFT code, 4 runs (109 atoms): 35 to 86 s each on one H100.", "r²SCAN+rVV10 single point of a clean slab, with the search for lower states, in the DFT code (108 atoms): 617 s on 16 vCPUs (AMD EPYC).", "r²SCAN+rVV10 states of a free atom in the DFT code (1 atoms): 222 s on 8 vCPUs (AMD EPYC).", "r²SCAN+rVV10 single points for the adatom's vibrations in the DFT code, 5 runs (109 atoms): 21 to 56 s each on one H100.", "PBEsol relaxation of a bulk metal in the DFT code (2 atoms): 7 s on 8 vCPUs (AMD EPYC).", "PBEsol relaxation of a clean slab, 2 runs (108 atoms): 31 to 399 s each on 16 vCPUs (AMD EPYC, AMD EPYC 9755).", "PBEsol single point of a clean slab, with the search for lower states, in the DFT code (108 atoms): 446 s on 16 vCPUs (Intel Xeon 6975P-C).", "PBEsol states of a free atom in the DFT code (1 atoms): 65 s on 8 vCPUs (AMD EPYC).", "PBEsol points that settle a minimum, and its search for lower states, in the DFT code, 2 runs (109 atoms): 29 to 31 s each on one H100.", "PBEsol points that settle a saddle, and its search for lower states, in the DFT code, 4 runs (109 atoms): 28 to 32 s each on one H100.", "RPBE relaxation of a bulk metal in the DFT code (2 atoms): 7 s on 8 vCPUs (AMD EPYC).", "RPBE relaxation of a clean slab, 2 runs (108 atoms): 67 to 487 s each on 16 vCPUs (Intel Xeon).", "RPBE single point of a clean slab, with the search for lower states, in the DFT code (108 atoms): 505 s on 16 vCPUs (AMD EPYC 9755).", "RPBE states of a free atom in the DFT code (1 atoms): 41 s on 8 vCPUs (AMD EPYC).", "RPBE points that settle a minimum, and its search for lower states, in the DFT code, 2 runs (109 atoms): 32 to 44 s each on one H100.", "RPBE points that settle a saddle, and its search for lower states, in the DFT code, 4 runs (109 atoms): 24 to 45 s each on one H100."]}